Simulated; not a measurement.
{"formula": "Ca3Zn2Sn", "space_group": "Cmmm", "property": "plasma frequency and Fermi velocity", "method": {"name": "r²SCAN", "program": "The DFT code and BoltzTraP2 26.3.1", "known_error": "In our tests on 28 metals, its plasma frequencies missed the measured ones by 13% in the median and were mostly too high, most of all in the magnets Fe and FeSn, at 1.7 and 2.6 times the measured."}, "notes": ["BoltzTraP2 interpolated the bands from 4218 irreducible k-points. The sums over the Fermi surface are at 300 K, without spin–orbit coupling. The plasma frequency is Drude's, unscreened. All electrons are taken to have one mean free path λ, which isn't calculated. Correlations that make electrons heavier are left out."], "values": {"plasma_frequency_eV": 5.34, "rms_fermi_velocity_1e5_m_per_s": 7.26, "resistivity_times_mean_free_path_1e-16_ohm_m2": 13.2, "lowest_plasma_frequency_eV": 5.12, "highest_plasma_frequency_eV": 5.74, "resistivity_times_mean_free_path_along_best_axis_1e-16_ohm_m2": 11.7, "resistivity_times_mean_free_path_along_worst_axis_1e-16_ohm_m2": 14.4}, "structure": {"cell": {"a": 5.257, "b": 15.8, "c": 3.721}, "sites": [["Ca", "2a", 0, 0, 0], ["Ca", "4i", 0, 0.3292, 0], ["Zn", "4j", 0, 0.1689, 0.5], ["Sn", "2c", 0.5, 0, 0.5]], "relaxed_in": "r²SCAN", "starting_structure": "a calculated one from the Alexandria database"}, "ground_state": {"method": "r²SCAN", "program": "dft", "energy_above_hull_meV_per_atom": 138, "magnetic_order": "none"}, "notes_on_the_results": {"notes": ["The plasma frequency is 5.74 eV along c, 5.14 along b and 5.12 along a, with a root mean square of 5.34. On their own k-mesh, these sums have 0.53 states per eV and atom at the Fermi level.", "The resistivity times λ is 11.7 × 10⁻¹⁶ Ω m² along c, 13.7 along a and 14.4 along b, with a harmonic mean of 13.2."]}, "run_times": {"this_property": ["r²SCAN single point with band energies (6 atoms, 288 k-points, bands at 100 k-points): 26 s on 4 vCPUs (AMD EPYC).", "r²SCAN single point with band energies, 9 runs (6 atoms, 288 k-points): from 8 s (bands at 320 k-points) to 23 s (bands at 2,109 k-points) on 16 vCPUs (AMD EPYC), summing to 1.8 min.", "BoltzTraP2, band interpolation and Boltzmann transport, 4 runs (6 atoms, 4 bands): from 9 s (100 irreducible k-points) to 20 s (1,519 irreducible k-points) on 4 vCPUs (AMD EPYC), summing to 48 s.", "BoltzTraP2, band interpolation and Boltzmann transport (6 atoms, 4 bands, 4,218 irreducible k-points): 54 s on 32 vCPUs (AMD EPYC).", "Together these used 63 vCPU-minutes."]}}